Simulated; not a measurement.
{"formula": "TiO2", "space_group": "I4_1/amd", "property": "lattice thermal conductivity", "of": {"temperature_K": 600}, "method": {"name": "the phonons' Boltzmann equation with three-phonon, four-phonon and isotope scattering, and wave-like tunnelling between branches, on forces from r²SCAN", "program": "The DFT code, phono3py 4.13 and FourPhonon 1.3, with our own scripts for the force constants", "known_error": "In our tests near 300 K, some in PBEsol, crystals that were too anharmonic for this method or had imaginary modes came out at 0.3 to 4 times the measured value."}, "notes": ["Wavevectors q are in the reciprocal axes of the conventional cell.", "The remaining notes are on the crystal's structure and ground state.", "The gap in r²SCAN is typically 20 to 30% too narrow, by our tests."], "caution": "Some of these results are doubtful; see the notes after them.", "values": {"conductivity_W_per_m_K": null}, "structure": {"origin_choice": 2, "cell": {"a": 3.778, "c": 9.584}, "sites": [["Ti", "4a", 0, 0.75, 0.125], ["O", "8e", 0, 0.25, 0.0823]], "relaxed_in": "r²SCAN", "starting_structure": "a measured one from the Crystallography Open Database"}, "ground_state": {"method": "r²SCAN", "program": "dft", "energy_above_hull_meV_per_atom": 0, "magnetic_order": "none"}, "notes_on_the_results": {"notes": ["The conductivity isn't settled, since at 600 K the calculated widths of its phonons are on average 9.3% of their frequencies, and we trust this perturbation theory only up to 8%. The fitted force constants give no imaginary phonon.", "The solution itself came to 4.84 W/(m K), as a mean over directions. That and the figures below may be far off, and count as no values. In our tests, crystals that were too anharmonic mostly came out at 0.4 to 0.9 times their measured conductivities, but CuI at 4 times. The force constants were fitted to the forces in 108 randomly displaced supercells, with Born charges found by perturbation theory with r²SCAN.", "By direction, the solution came to 5.71 W/(m K) in the plane of a and b, and 3.09 along c.", "The heat capacity is 3.33 MJ/(m³ K). In displacements as large as classical thermal motion's, the cubic forces are 19% of the harmonic ones. The strongest bonds set that figure, which says little of a loosely held atom. Over all the modes, most of which carry little heat, the phonons' widths are on average 9.3% of their frequencies. Four-phonon collisions make 22% of the scattering of those that carry the heat.", "Half of the heat is carried by phonons below 105 cm⁻¹, and nine tenths below 338, in a spectrum that reaches 864. Half is carried by free paths of over 7.1 nm, in modes that hold 1.5% of the heat capacity. Half is carried by phonons that are faster than 4.0 km/s, and half by those that live longer than 1.5 ps. These medians follow whichever modes still carry the heat, so more scattering can raise them.", "By frequency, in steps of 50 cm⁻¹ from zero, the shares of the heat are 18, 30, 15, 7, 9, 6, 6, 2 and 2%, with 5% above 450. By branch, counted from the lowest at each wavevector, the first 6 carry 28, 20, 19, 4, 5 and 6%, and the other 12 together 18%.", "These are the 8 modes with the largest shares of the heat on this mesh of 2,250 wavevectors, each with its number of equivalent wavevectors, its frequency, speed and lifetime, and their joint share: branch 2 at q = (1/15, 0, 0), ×4, 24 cm⁻¹, 4.0 km/s, 47 ps, 3.6%; branch 1 at q = (1/15, 0, 0), ×4, 22 cm⁻¹, 4.0 km/s, 42 ps, 3.3%; branch 3 at q = (1/15, 0, 1/5), ×8, 74 cm⁻¹, 8.3 km/s, 4.9 ps, 3.1%; branch 3 at q = (0, 0, 1/5), ×2, 51 cm⁻¹, 7.4 km/s, 17 ps, 2.8%; branch 1 at q = (1/15, 0, 1/5), ×8, 32 cm⁻¹, 3.7 km/s, 18 ps, 2.4%; branch 1 at q = (1/15, 1/15, 0), ×4, 32 cm⁻¹, 4.0 km/s, 30 ps, 2.1%; branch 3 at q = (1/15, 1/15, 1/5), ×8, 91 cm⁻¹, 8.3 km/s, 3.3 ps, 1.8%; branch 3 at q = (1/15, 0, 0), ×4, 57 cm⁻¹, 9.5 km/s, 3.8 ps, 1.6%. The modes nearest Γ also stand for the longer waves that the mesh misses, so their shares, and those of the lowest frequencies, depend on the mesh. The four-phonon rates are sampled at random, so the lifetime and share of a mode that is scattered mostly that way can be far off.", "It would be 24% higher without four-phonon scattering, the same with one isotope of each element, and 1% lower by relaxation times, which treat every collision as resisting the flow. Tunnelling between modes gives 20% of it, or 0.97 W/(m K), which is left out of the shares of the heat above. Tunnelling isn't calculated again for any figure in grains, with one isotope or without four-phonon scattering. Our own correction for the longest sound waves, which phono3py's mesh samples poorly, gives 8% of the conductivity. In grains of 100 nm, whose walls scatter every phonon, it is 4.14 W/(m K), or 86% as much.", "At 600 K its phonons are strongly damped. Heat then also shifts their frequencies, which is left out, and can change the value by a third or more.", "A separate calculation of its harmonic spectrum, by frozen waves, found no imaginary mode at its own wavevectors."]}, "run_times": {"this_property": ["Drawing of randomly displaced supercells: 1 s on 4 vCPUs (AMD EPYC).", "r²SCAN single point, 112 runs: from 5 s (18 atoms, 18 k-points) to 31 s (30 atoms, 12 k-points) on 4 vCPUs, summing to 21 min.", "r²SCAN DFPT permittivity and Born charges with their ground state (6 atoms, 200 k-points, 480-point k-mesh for the field's response in a reduced basis): 2.1 min on 4 vCPUs (AMD EPYC).", "phono3py and FourPhonon, phonon Boltzmann transport with three-phonon scattering and randomly sampled four-phonon processes, after a fit of force constants to given forces (6 atoms, 2,250 three-phonon q-points): 3.8 min on 16 vCPUs (AMD EPYC).", "Together these used 2.5 vCPU-hours."]}}